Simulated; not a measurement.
{"formula": "KLaZrO4", "space_group": "P-42_1m", "property": "spin–orbit splittings at the band edges", "method": {"name": "r²SCAN with spin–orbit coupling", "program": "dft", "known_error": "In our tests on 11 semiconductors with no atom heavier than tellurium, r²SCAN's split-off energies were typically 5% under the measured ones (in Carrier and Wei, arXiv:cond-mat/0403409), while its gaps are usually too narrow, and its spin splittings have had only one test against measurement (Sakano et al., arXiv:1205.3005)."}, "notes": ["The bands, and so the gap, were made self-consistent with spin–orbit coupling, with no atom moved.", "Coordinates of k are in the reciprocal axes of the conventional cell.", "The remaining notes are on the crystal's structure and ground state.", "The gap in r²SCAN is typically 20 to 30% too narrow, by our tests."], "structure": {"cell": {"a": 5.732, "c": 13.688}, "sites": [["K", "4e", 0.2388, 0.7388, 0.0858], ["La", "4e", 0.2305, 0.7305, 0.3994], ["Zr", "4e", 0.2443, 0.7443, 0.7522], ["O", "2c", 0, 0.5, 0.264], ["O", "2c", 0, 0.5, 0.6992], ["O", "4d", 0, 0, 0.2858], ["O", "4e", 0.2279, 0.7279, 0.8908], ["O", "4e", 0.3021, 0.8021, 0.5632]], "relaxed_in": "r²SCAN", "starting_structure": "a guess, made by putting other elements into another crystal's structure, and relaxing or resizing it with learned potentials"}, "values": {"r²SCAN_gap_without_the_coupling_eV": 4.19, "r²SCAN_gap_with_the_coupling_eV": 4.18, "valence_top_at": "near k = (0.15, 0.15, 0)", "conduction_bottom_at": "Z", "valence_spin_splitting_meV": 10, "conduction_spin_splitting_meV": 0, "conduction_spin_splitting_coefficient_α_eV_Å": "under 0.05"}, "ground_state": {"method": "r²SCAN", "program": "dft", "energy_above_hull_meV_per_atom": 3, "magnetic_order": "none"}, "notes_on_the_results": {"notes": ["Without the coupling, neither edge is a threefold level that lies clear of the other bands, so no split-off energy is given.", "Spins at the valence edge: the band's two branches lie 9.7 meV apart. The edge is a valley away from the k-points at which time reversal makes them meet, so it has no linear coefficient. Of such points the band comes nearest to the edge at Γ, 30 meV lower, near which its branches part by 2αk, with α of 0.20 eV Å across [0 0 1] and next to nothing along it.", "Spins at the conduction edge: the band's two branches lie within 1 meV of each other. Near Z they have no splitting that is linear in k, or one with a coefficient under 0.05 eV Å."]}, "run_times": {"this_property": ["r²SCAN+SOC single point with band energies (28 atoms, 32 k-points, with a search for the band edges over many further k-points): 3.0 min on 16 vCPUs (Intel Xeon)."]}}